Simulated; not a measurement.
{"series": "Exchange of iPr in Al(iPr)3 with a co-reactant, in the gas", "what_changes": "the co-reactant", "about": "These values are gathered from the members' own records, and the series may have further members that aren't given here. A pair of members is compared in the methods that have both. The methods disagree on it if two put it in opposite orders, each by more than any stated margin, and it's otherwise too close to tell if one is within that margin. Signs are counted likewise. A percentage is null where the mean size is within the margin. Agreement between methods doesn't show that they're right.", "quantities": [{"quantity": "the reaction's enthalpy at 298 K, in kJ/mol", "methods_and_checks": ["Single points, in Gaussian bases, on PBE0-D3(BJ) structures, with shared vibrational and spin–orbit terms. CCSD(T) is in a triple-zeta basis, with MP2's correction to quadruple zeta. A member may never have been made. The check that follows covers only the members that are marked as within it. On 30 measured exchange enthalpies (nearly all the mean, per ligand, of replacing all of a centre's halides, methyls or hydrides with HF or water), ωB97M-V is off by a mean of 5 kJ/mol (11%), and passes the marks that were set beforehand."], "members": [{"member": "HF, which leaves F on the centre and gives H–iPr", "note": "It's within the check.", "ωB97M-V": -210.1, "PBE0-D3(BJ)": -202.7, "r²SCAN-D4": -216.9, "ωB97M(2)": -211.6, "CCSD(T)": -212.1}, {"member": "NH3, which leaves NH2 on the centre and gives H–iPr", "ωB97M-V": -118.7, "PBE0-D3(BJ)": -114.0, "r²SCAN-D4": -122.9, "ωB97M(2)": -120.4, "CCSD(T)": -121.1}, {"member": "H2O, which leaves OH on the centre and gives H–iPr", "ωB97M-V": -160.4, "PBE0-D3(BJ)": -153.6, "r²SCAN-D4": -166.3, "ωB97M(2)": -162.3, "CCSD(T)": -162.6}], "agreement": {"margin": 4.0, "all methods": {"on_each_member's_sign": {"agree": 3, "disagree": 0}, "on_each_pair's_order": {"agree": 3, "disagree": 0}}, "PBE0-D3(BJ) against ωB97M-V": {"on_each_member's_sign": {"agree": 3, "disagree": 0}, "on_each_pair's_order": {"agree": 3, "disagree": 0}, "mean_difference": 6.3, "mean_absolute_difference_as_percent_of_the_mean_size": 3.9, "mean_absolute_difference_in_changes_between_members_as_percent_of_their_mean_size": 3.0}, "r²SCAN-D4 against ωB97M-V": {"on_each_member's_sign": {"agree": 3, "disagree": 0}, "on_each_pair's_order": {"agree": 3, "disagree": 0}, "mean_difference": -5.63, "mean_absolute_difference_as_percent_of_the_mean_size": 3.5, "mean_absolute_difference_in_changes_between_members_as_percent_of_their_mean_size": 2.8}, "ωB97M(2) against ωB97M-V": {"on_each_member's_sign": {"agree": 3, "disagree": 0}, "on_each_pair's_order": {"agree": 3, "disagree": 0}, "mean_difference": -1.7, "mean_absolute_difference_as_percent_of_the_mean_size": 1.0, "mean_absolute_difference_in_changes_between_members_as_percent_of_their_mean_size": 0.4}, "CCSD(T) against ωB97M-V": {"on_each_member's_sign": {"agree": 3, "disagree": 0}, "on_each_pair's_order": {"agree": 3, "disagree": 0}, "mean_difference": -2.2, "mean_absolute_difference_as_percent_of_the_mean_size": 1.3, "mean_absolute_difference_in_changes_between_members_as_percent_of_their_mean_size": 0.4}}}, {"quantity": "the saddle point's enthalpy over the separate reactants at 298 K, in kJ/mol", "methods_and_checks": ["Single points, in Gaussian bases, on PBE0-D3(BJ) structures, with shared vibrational and spin–orbit terms. CCSD(T) is in a triple-zeta basis, with MP2's correction to quadruple zeta. A member may never have been made. The check that follows covers only the members that are marked as within it. A check on 9 measured activation energies (of β-hydride elimination from alkyls of B, Al and Ga, and of the decay of SiH4, Si2H6 and GeH4) missed its marks, as only 5 gave a saddle in PBE0. With ωB97M-V added for such saddles, 9 of the same cases give one, and ωB97M-V is off by a mean of 10 kJ/mol (6.3%), and most on Si2H6, whose saddle lies under its products. Its changes between like molecules are 83% off, and too few are clear for a verdict. Any complex of the two reactants isn't calculated here. Where a Lewis acid meets a base such as NH3 or H2O, the barrier from their complex can be higher by 100 kJ/mol or more."], "members": [{"member": "HF, which leaves F on the centre and gives H–iPr", "note": "The saddle lies below the separate reactants, which first bind to each other.", "ωB97M-V": -29.8, "PBE0-D3(BJ)": -30.6, "r²SCAN-D4": -41.5, "ωB97M(2)": -23.9, "CCSD(T)": -22.4}, {"member": "NH3, which leaves NH2 on the centre and gives H–iPr", "ωB97M-V": 1.4, "PBE0-D3(BJ)": -11.6, "r²SCAN-D4": -19.0, "ωB97M(2)": 5.0, "CCSD(T)": 2.6}, {"member": "H2O, which leaves OH on the centre and gives H–iPr", "note": "The saddle lies below the separate reactants, which first bind to each other.", "ωB97M-V": -21.6, "PBE0-D3(BJ)": -29.4, "r²SCAN-D4": -40.3, "ωB97M(2)": -17.5, "CCSD(T)": -18.6}], "agreement": {"margin": 4.0, "all methods": {"on_each_member's_sign": {"agree": 2, "disagree": 1}, "on_each_pair's_order": {"agree": 2, "disagree": 0, "too_close_to_tell": 1}}, "PBE0-D3(BJ) against ωB97M-V": {"on_each_member's_sign": {"agree": 2, "disagree": 0, "too_close_to_tell": 1}, "on_each_pair's_order": {"agree": 2, "disagree": 0, "too_close_to_tell": 1}, "mean_difference": -7.2, "mean_absolute_difference_as_percent_of_the_mean_size": 40.9, "mean_absolute_difference_in_changes_between_members_as_percent_of_their_mean_size": 39.1}, "r²SCAN-D4 against ωB97M-V": {"on_each_member's_sign": {"agree": 2, "disagree": 0, "too_close_to_tell": 1}, "on_each_pair's_order": {"agree": 2, "disagree": 0, "too_close_to_tell": 1}, "mean_difference": -16.9, "mean_absolute_difference_as_percent_of_the_mean_size": 96.2, "mean_absolute_difference_in_changes_between_members_as_percent_of_their_mean_size": 27.9}, "ωB97M(2) against ωB97M-V": {"on_each_member's_sign": {"agree": 2, "disagree": 0, "too_close_to_tell": 1}, "on_each_pair's_order": {"agree": 3, "disagree": 0}, "mean_difference": 4.53, "mean_absolute_difference_as_percent_of_the_mean_size": 25.8, "mean_absolute_difference_in_changes_between_members_as_percent_of_their_mean_size": 7.4}, "CCSD(T) against ωB97M-V": {"on_each_member's_sign": {"agree": 2, "disagree": 0, "too_close_to_tell": 1}, "on_each_pair's_order": {"agree": 2, "disagree": 0, "too_close_to_tell": 1}, "mean_difference": 3.87, "mean_absolute_difference_as_percent_of_the_mean_size": 22.0, "mean_absolute_difference_in_changes_between_members_as_percent_of_their_mean_size": 19.9}}}]}